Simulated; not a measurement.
{"formula": "TiMn6Al6", "space_group": "Imm2", "property": "magnetic moments under pressure", "method": {"name": "r²SCAN, from cells of slightly less and more volume with the shape and atoms relaxed, at 0 K", "program": "dft", "known_error": "In our tests of r²SCAN on three strongly magnetic metals, the net moment's fall with pressure was within 12% of the measured one in two of them, but three times too small in YFe₂, and in 29 crystals whose d ln m/d ln V was 1 or more, another meta-GGA found no magnetic order in half, and typically differed by a factor of two in the rest."}, "notes": ["r²SCAN can give V, Cr or Mn moments that are too large, or that the real metal lacks, and may then make it far too soft. In one test, on ten metals in which a third or more of the atoms were of those elements and had at least 1 μB, three bulk moduli were 24 to 43% below the measured ones, and the rest within 18%.", "The remaining notes are on the crystal's structure and ground state.", "r²SCAN can give a metal moments that are too large, or that the real one lacks, and can choose the wrong order."], "structure": {"cell": {"a": 8.591, "b": 8.817, "c": 5.03}, "sites": [["Ti", "2a", 0, 0, 0], ["Mn", "4c", 0.2399, 0, 0.4893], ["Mn", "8e", 0.2478, 0.2541, 0.2213], ["Al", "4c", 0.3359, 0, 0.0041], ["Al", "4d", 0, 0.176, 0.4754], ["Al", "4d", 0, 0.3455, 0.9565]], "relaxed_in": "r²SCAN", "starting_structure": "a guess, made by putting other elements into a known structure and scaling its cell"}, "values": {"log_moment_slope_with_log_volume": 1.28, "hydrostatic_bulk_modulus_GPa": 95.1}, "ground_state": {"method": "r²SCAN", "program": "dft", "energy_above_hull_meV_per_atom": 113, "magnetic_order": "antiferromagnetic"}, "notes_on_the_results": {"notes": ["With 2% less and more volume (steps of 0.02 in ln V), and the shape and atoms relaxed, in the same magnetic order, the pressure changes by +1.99 and −1.81 GPa, which is a bulk modulus of 95.1 GPa. Each 1% of volume changes a by 0.30%, b by 0.32% and c by 0.38%.", "The integral of the spin density's size, which is 1.63 μB per atom, changes by −2.60% when squeezed and by +2.53% when stretched, so d ln m/d ln V is 1.28.", "The remaining notes are on the crystal's structure and ground state.", "The crystal's relaxation began in space group Immm with 13 atoms in the primitive cell, and didn't keep that symmetry.", "Against the structure on which the magnetic orders were first compared, the lowest one's relaxation shifts atoms by up to 0.13 Å."]}, "run_times": {"this_property": ["r²SCAN relaxation in a fixed cell, 6 runs (26 atoms, 224 k-points, spin-polarised): from 36 s (2 steps) to 2.8 min (5 steps) on 16 vCPUs, summing to 12 min."]}}